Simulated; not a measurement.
{"formula": "NiIrF6", "space_group": "R-3", "property": "magnetic ground state among collinear orders", "method": {"name": "r²SCAN+U (U = 2.4 eV on Ni)", "program": "dft", "known_error": "On oxides and halides with a U in our tests, it told rightly whether a magnet has a net moment or is an antiferromagnet in 158 of 184, missed measured ordered moments by 0.3 μB on average, and gave an order to 10 of 11 that really have none. Its competing phases and elements may have used one too. Put on one zero, their energies agreed within 0.13 meV per atom in nine of ten, but about one magnetic run in fifty ended in another state."}, "notes": ["The moments are spins alone, and a site's is that within a sphere whose radius is about 0.4 of its atom's shortest bond. That holds only a third to three quarters of a 4d or 5d ion's spin."], "caution": "Some of these results are doubtful; see the notes after them.", "values": {"magnetic_order": "ferromagnetic", "kind_of_order_is_decided_in_this_method": true, "net_moment_μB_per_formula_unit": 3.0, "magnetisation_T": 0.36, "site_moments_μB": {"Ni": 1.75, "Ir": 0.54, "F": 0.07}, "list_of_orders": [{"order": "parallel spins", "energy_meV_per_magnetic_atom": 0}, {"order": "spins opposed in 1/4 of the Ir–Ni pairs at 3.66 Å and none of the Ni–Ni pairs at 4.96 Å", "energy_meV_per_magnetic_atom": 3.7}, {"order": "spins opposed in 1/3 of the Ir–Ni pairs at 3.66 Å and 2/3 of the Ni–Ni pairs at 4.96 Å", "energy_meV_per_magnetic_atom": 4.3}, {"order": "Ir opposed to Ni (spins opposed in all of the Ir–Ni pairs at 3.66 Å and none of the Ni–Ni pairs at 4.96 Å)", "energy_meV_per_magnetic_atom": 11.9}]}, "structure": {"cell": {"a": 4.957, "c": 13.666}, "sites": [["Ni", "3a", 0, 0, 0], ["Ir", "3b", 0, 0, 0.5], ["F", "18f", 0.0082, 0.3559, 0.2499]], "relaxed_in": "r²SCAN+U (U = 2.4 eV on Ni)", "starting_structure": "a calculated one, made by putting other elements into a structure from the Materials Project or the Crystallography Open Database and relaxing it with the learned potential PET-OMat"}, "ground_state": {"method": "r²SCAN+U", "program": "dft", "energy_above_hull_meV_per_atom": 0}, "notes_on_the_results": {"notes": ["By their coarse meshes of k-points, the list's energies can be several meV off.", "This is the lowest state found from nine collinear starts. The list's distances and energies, per Ni or Ir atom, are from rougher runs with fewer k-points, on the structure relaxed from parallel spins. With the two compared states relaxed and with the full k-points, the best other state lies 3.7 meV per Ni or Ir atom higher. The list leaves out further states, from +7.4 up.", "Its bands and formation energy have no values with spin–orbit coupling, since the run with it ended with other moments than the run without, which may or may not be the coupling's doing.", "Their spin moments in μB with the coupling, and in brackets without it, are: Ni 1.74 (1.75), Ir 0.25 (0.54), net 1.44 (3.00) per formula unit.", "The crystal has moments on Ir, which has no U, and in our tests on such compounds the gap in r²SCAN+U was typically a third of HSE06's.", "The ground state leaves out spin–orbit coupling, which is strong on Ir, and can change or remove the moments, and with them the order and any gap."]}}